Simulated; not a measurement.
{"formula": "Ce", "space_group": "P6_3/mmc", "property": "magnetic ground state among collinear orders", "method": {"name": "r²SCAN", "program": "dft", "known_error": "On compounds of Ce, Yb and the actinides in our tests, it told rightly whether a magnet has a net moment or is an antiferromagnet in 29 of 41, and gave moments to 30 of 43 that have no magnetic order. Its competing phases and elements may have used any of our builds. Put on one zero, their energies agreed within 0.13 meV per atom in nine of ten, but about one magnetic run in fifty ended in another state."}, "notes": ["A real form can lie above another if it is made at high pressure or temperature. DFT can also misrank two forms, as r²SCAN puts rutile above anatase, and hcp Co above bcc.", "r²SCAN leaves the 4f electron of trivalent Ce at the Fermi level, which can make an insulator a metal. A partly filled 4f shell has several states in r²SCAN, and a calculation can end in one that is up to 0.1 eV per atom above the lowest."], "caution": "Some of these results are doubtful; see the notes after them.", "structure": {"cell": {"a": 3.306, "c": 10.914}, "sites": [["Ce", "2a", 0, 0, 0], ["Ce", "2c", "1/3", "2/3", 0.25]], "relaxed_in": "r²SCAN", "starting_structure": "a calculated one from the Materials Project"}, "values": {"magnetic_order": "none", "kind_of_order_is_decided_in_this_method": true, "net_moment_μB_per_formula_unit": 0.0}, "ground_state": {"method": "r²SCAN", "program": "dft", "energy_above_hull_meV_per_atom": 70}, "notes_on_the_results": {"notes": ["Another structure of this formula, a measured one (COD 9010987) in space group Fm-3m, lies 68 meV per atom below the crystal.", "No lower state came from starting with parallel spins."]}}